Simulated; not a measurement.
{"formula": "Sc2Pd5Zn", "space_group": "Pbam", "property": "electric field gradients and quadrupole couplings", "method": {"name": "r²SCAN", "program": "our DFT code", "known_error": "In our tests on 74 crystals, 83 quadrupole couplings of various elements lay typically 10% from the measured ones, and within 25% four times in five, though small ones can be far off."}, "notes": ["The gradients are for atoms at rest. Vzz is the tensor's principal value of largest size. A coupling is the size of eQVzz/h, for the isotope's tabulated quadrupole moment Q (Stone, IAEA, INDC(NDS)-0833, 2021). A site's number counts its element's sites in the structure's order."], "caution": "Some of these results are doubtful; see the notes after them.", "values": {"sites": {"Sc": {"Vzz_1e21_V_per_m2": -0.42, "asymmetry": 0.52, "Vzz_axis": "at 50° to its shortest bond (to Pd)", "isotope": "45Sc", "quadrupole_coupling_size_MHz": 2.24, "highest_NQR_line_MHz": 0.467}, "Pd1": {"Vzz_1e21_V_per_m2": -9.56, "asymmetry": 0.23, "isotope": "105Pd", "quadrupole_coupling_size_MHz": 153, "highest_NQR_line_MHz": 45.3}, "Pd2": {"Vzz_1e21_V_per_m2": -7.57, "asymmetry": 0.31, "isotope": "105Pd", "quadrupole_coupling_size_MHz": 121, "highest_NQR_line_MHz": 35.6}, "Pd3": {"Vzz_1e21_V_per_m2": -9.68, "asymmetry": 0.33, "isotope": "105Pd", "quadrupole_coupling_size_MHz": 155, "highest_NQR_line_MHz": 45.4}, "Zn": {"Vzz_1e21_V_per_m2": 2.52, "asymmetry": 0.05, "isotope": "67Zn", "quadrupole_coupling_size_MHz": 7.44, "highest_NQR_line_MHz": 2.23}}}, "structure": {"cell": {"a": 5.576, "b": 11.004, "c": 4.047}, "sites": [["Sc", "4g", 0.2033, 0.1366, 0], ["Pd", "2b", 0, 0, 0.5], ["Pd", "4g", 0.2072, 0.3877, 0], ["Pd", "4h", 0.0467, 0.7457, 0.5], ["Zn", "2d", 0, 0.5, 0.5]], "relaxed_in": "r²SCAN", "starting_structure": "a guess, made by putting other elements into another crystal's structure, and relaxing or resizing it with learned potentials"}, "ground_state": {"method": "r²SCAN", "program": "our DFT code", "energy_above_hull_meV_per_atom": 0, "magnetic_order": "none"}, "notes_on_the_results": {"notes": ["The gradient at Pd1, Pd2 and Pd3 is what is left of large parts that cancel. In our repeats of gradients over 0.3 × 10²¹ V/m² that passed our other checks, our DFT code's and VASP's sizes differed by over a quarter at 3 of 36 sites of Pd and 12 of 55 of Pt.", "At Pd1, Pd2, Pd3 and Zn, a coarser mesh of k-points may change the gradient by up to a quarter, or by 0.04 × 10²¹ V/m² where it is small."]}, "run_times": {"this_property": ["Our DFT code, r²SCAN single point with electric field gradients, 2 runs (16 atoms): 16 s (378 k-points) and 25 s (704 k-points) on 16 vCPUs (AMD EPYC)."]}}